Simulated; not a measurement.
{"formula": "Y3Pd4", "space_group": "R-3", "property": "surface energy and work function", "of": {"face": "(1 4 -5 0)", "termination": "YPd, with YPd2 at 0.32 Å beneath it as cut"}, "method": {"name": "r²SCAN on a slab", "program": "dft", "known_error": "In our r²SCAN tests, work functions were 0.2 eV too low on average and up to 0.7 (37 faces of 16 crystals), and five elements' mean surface energies within 21% of measurement; compounds' are untested."}, "notes": ["The surface stress is rough: in our test on one face of a metal, it went from 0.8 to 1.9 N/m with the mesh and the thickness.", "The cut breaks 24.2 Y–Pd (2.85 to 3.33 Å), 8.7 Pd–Pd (2.91 to 3.52 Å) and 1.7 Y–Y (3.47 Å) bonds per nm², for the two new faces together.", "The slab is bare and stoichiometric. A learned potential (PET-OMat) chose its cut and starting positions, from which r²SCAN relaxed it. A reconstruction may have been missed, and no other thickness was tried."], "values": {"surface_energy_J_per_m2": 1.18, "work_function_eV": 3.52, "tensile_surface_stress_averaged_over_directions_N_per_m": 1.6, "outer_atoms_move_out_from_slab_middle_A": {"Y": -0.13, "Pd": {"least": -0.33, "greatest": -0.12}}}, "structure": {"cell": {"a": 13.205, "c": 5.725}, "sites": [["Y", "18f", 0.0406, 0.21, 0.2368], ["Pd", "3a", 0, 0, 0], ["Pd", "3b", 0, 0, 0.5], ["Pd", "18f", 0.0523, 0.2707, 0.7216]], "relaxed_in": "r²SCAN", "starting_structure": "a calculated one from the Materials Project", "slab": {"atoms": 70, "thickness_A": 12.5, "surface_cell": {"a": 5.72, "b": 20.26, "gamma": 84.6}}}, "ground_state": {"method": "r²SCAN", "program": "dft", "energy_above_hull_meV_per_atom": 0, "magnetic_order": "none"}, "run_times": {"this_property": ["The learned potential PET-OMat, first guess at the structure, which DFT may not use (14 atoms): 10 s on 4 vCPUs (AMD EPYC).", "The learned potential PET-OMat, screening and relaxations of candidate slabs, 3 runs (at most 112 atoms): from 60 s (1 face) to 5.2 min (13 faces) on 16 vCPUs (AMD EPYC), summing to 7.2 min.", "r²SCAN relaxation in a fixed cell, 6 runs (cell with vacuum): from 83 s (28 atoms, 35 k-points, 7 steps) to 4.1 min (84 atoms, 15 k-points, 6 steps) on 16 vCPUs (AMD EPYC), summing to 15 min.", "r²SCAN single point, 11 runs: from 47 s (14 atoms, 700 k-points) to 3.0 min (84 atoms, 28 k-points, cell with vacuum) on 16 vCPUs (AMD EPYC), summing to 19 min.", "Together these used 11 vCPU-hours.", "These runs were for 6 cuts of its faces together."]}}